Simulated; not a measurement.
{"formula": "Ba5Mg18Si13", "space_group": "P-62m", "property": "orbital make-up of the electronic states", "method": {"name": "r²SCAN, with Löwdin's projections of the states", "program": "our DFT code", "known_error": "In our tests on 61 crystals, our DFT code and VASP agreed within 0.05 eV on a centre and 1 point on a share nine times in ten, but another choice of orbitals often changes a share by 10 to 60% of itself, and typically moves a centre by 0.1 eV, or by 0.3 for an early metal's d and 0.7 for a metal's p."}, "notes": ["Our DFT code projects the states on free atoms' orbitals, made orthogonal by Löwdin's method, and our own script averages over energy, so counts and shares are approximate.", "A shell's centre is the mean energy of the middle 80% of its filled states, over all its element's atoms, and its marks are the means around their 10% and 90% points. Its count includes its share of the bonds, so a formally empty shell has one too.", "Energies are from the Fermi level, and states are counted down to −17 eV. A shell may have gaps between its marks, so its centre is a mean and needn't be a level. Weight in a distant band can pull a mark far out, and the centre too.", "Densities of states are of both spins, and are converged to about 5%, except beside narrow peaks and in dips. Those at the Fermi level are averaged over about 0.1 eV, so beside a steep edge they take in its tail.", "The empty d shell of Ba is projected on for the shares, and not for the counts.", "The d shell of Ba is wide enough to take in part of the neighbours' states, so its weight at the Fermi level can be too high.", "These states are calculated without spin–orbit coupling, which would split Ba 5p."], "caution": "Some of these results are doubtful; see the notes after them.", "structure": {"cell": {"a": 14.515, "c": 4.489}, "sites": [["Ba", "2c", "1/3", "2/3", 0], ["Ba", "3g", 0.1802, 0, 0.5], ["Mg", "3f", 0.559, 0, 0], ["Mg", "3g", 0.7221, 0, 0.5], ["Mg", "6j", 0.1774, 0.8047, 0], ["Mg", "6k", 0.1218, 0.4837, 0.5], ["Si", "1a", 0, 0, 0], ["Si", "3f", 0.3717, 0, 0], ["Si", "3f", 0.8338, 0, 0], ["Si", "6k", 0.167, 0.6925, 0.5]], "relaxed_in": "r²SCAN", "starting_structure": "a calculated one from the Materials Project"}, "values": {"filled_shells": {"Ba 5p": {"electrons_per_atom": 6.0, "centre_eV": -13.93, "lower_mark_eV": -14.1, "upper_mark_eV": -13.1}, "Si 3p": {"electrons_per_atom": 4.3, "centre_eV": -2.53, "lower_mark_eV": -4.8, "upper_mark_eV": -1.0}}, "states_at_the_fermi_level_per_eV_per_atom": 0.11, "mean_states_per_eV_per_atom_in_ranges_from_the_fermi_level": {"−1.5 to 0 eV": 0.27, "−0.3 to 0 eV": 0.076, "0 to 0.3 eV": 0.13, "0 to 1.5 eV": 0.36}, "shares_at_the_fermi_level_percent": {"Ba 5d": 32, "Si 3p": 26, "the rest": 42}, "states_at_the_fermi_level_per_eV_per_atom_of_its_element": {"Ba 5d": 0.27, "Si 3p": 0.081}}, "ground_state": {"method": "r²SCAN", "program": "our DFT code", "energy_above_hull_meV_per_atom": 3, "magnetic_order": "none"}, "notes_on_the_results": {"notes": ["Within 1.5 eV of the Fermi level the density of states, per eV and atom and averaged over about 0.1 eV, is highest (0.56) at +0.95 eV. Within 1.5 eV of the Fermi level it is lowest (0.044) at −0.30 eV.", "The rest of the states lies in shells that aren't named, such as most elements' outer s, or in no orbital, as between the atoms. At the Fermi level it is so large that the named shells are a poor description. Most metals' empty p shells aren't projected on, so their neighbours' counts and shares take in part of that weight."]}, "run_times": {"this_property": ["Our DFT code, r²SCAN single point with density of states, 2 runs (36 atoms, 72 k-points, 540-point k-mesh for the density of states): 2.3 to 2.4 min each on 16 vCPUs (AMD EPYC).", "Of these, the runs added for the analysis of the shells (methods run: r²SCAN) used 37 vCPU-minutes.", "Of these, the runs added for the analysis of the Fermi level (methods run: r²SCAN) used 39 vCPU-minutes.", "A calculation may also rest on runs that weren't added for it."]}}